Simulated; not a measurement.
{"formula": "La2AgSn3", "space_group": "Fmmm", "property": "optical response and colour of a metal", "method": {"name": "r²SCAN", "program": "dft", "known_error": "In our tests on 21 metals, its reflectance near 633 nm missed the measured one by 4 percentage points in the median, but by 19 to 28 in copper, TiN and AuAl₂, and in an earlier test by 38 in VN."}, "notes": ["The spectrum is that of independent particles, without local fields or spin–orbit coupling. The free electrons' damping isn't calculated, but taken as 0.1 eV. The transitions between bands are smeared by 0.1 eV, and their lifetimes, which would smooth peaks and dips, are left out.", "A reflectance is a flat surface's at normal incidence, and the colour is that of its mirror reflection in daylight. They and ε are means over polarisations. The film is free-standing and has that mean ε, and the sunlight is AM1.5G. The sphere is far smaller than the wavelength, and a value for a range is a mean over photon energy. The dip is the lowest clear local minimum from 390 to 750 nm, and its place is only rough.", "r²SCAN misplaces the f levels of La, so the transitions from or to them are unreliable.", "The lowest plasmon is taken as the first energy at which ε₁ rises through zero with an ε₂ under 2, or under 5 if that zero is sharp. The strongest peak of energy loss can lie far higher. Over 8 eV ε₁ often grazes zero, so the plasmon can be many eV wide, and another zero could have counted. Its energy hasn't been tested against measurement."], "structure": {"cell": {"a": 9.489, "b": 8.828, "c": 16.34}, "sites": [["La", "8f", 0.25, 0.25, 0.25], ["La", "8h", 0, 0.2421, 0], ["Ag", "8i", 0, 0, 0.3326], ["Sn", "8i", 0, 0, 0.1698], ["Sn", "16n", 0.2604, 0, 0.0855]], "relaxed_in": "r²SCAN", "starting_structure": "a guess, made by putting other elements into a known structure and scaling its cell"}, "values": {"unscreened_plasma_energy_of_free_electrons_eV": 2.47, "least_unscreened_plasma_energy_over_polarisations_eV": 2.22, "polarisation_of_plasmon_and_onset": "along a", "lowest_plasmon_eV": 12.3, "interband_onset_eV": null, "reflectance_percent": {"450 nm": 48, "550 nm": 49, "633 nm": 53, "650 nm": 53}, "permittivity_at_633_nm": {"ε1": 0.72, "ε2": 20}, "dip_in_reflectance": {"wavelength_nm": 500, "reflectance_percent": 46}, "interband_ε2": {"0.5 eV": 28, "0.75 eV": 27, "1 eV": 27, "1.25 eV": 27, "1.5 eV": 27, "2 eV": 19, "3 eV": 15, "5 eV": 7.5}, "colour_CIELAB": {"L*": 76, "a*": 4, "b*": 2, "C*": 4}, "sunlight_absorbed_by_an_opaque_piece_percent": 48, "daylight_through_a_10_nm_film_percent": 27, "width_of_hyperbolic_range_eV": 0.0, "absorption_of_a_small_sphere_in_water_um2_per_um3": {"400 to 700 nm": 15, "700 to 1350 nm": 4.7}, "mean_interband_ε2_from_800_to_2500_nm": 27}, "ground_state": {"method": "r²SCAN", "program": "dft", "energy_above_hull_meV_per_atom": 57, "magnetic_order": "none"}, "notes_on_the_results": {"notes": ["The free electrons' plasma energy is 2.47 eV (2.8 along a, 2.2 along b and 2.4 along c). The plasmon is given for light polarised along a, where the crystal conducts best. That polarisation's ε₁ first rises through zero at 0.50 eV, but with an ε₂ of 35 that is too damped to count as a plasmon. The lowest zero that is sharp, or has little loss, is the plasmon at 12.30 eV.", "For light polarised along a, the ε₂ of the transitions between bands is already over 1 at 0.3 eV, the lowest energy that is looked at, so no onset is given. A clear window, in which it stays under 1 just above the plasmon, is looked for only where the plasmon lies under 5 eV.", "At 633 nm, by axis, ε is −0.70 + 21i along a, 3.7 + 17i along b and −0.85 + 22i along c. Depending on the polarisation, it reflects 55% along a, 48% along b and 56% along c, a contrast of 8 points.", "The absorption of a small sphere of it in water has no strong, clear peak between 0.5 and 5 eV, but rises to 61 μm² per μm³ by 5 eV. The sphere's plasmon needs ε₁ near −3.5 and a small ε₂.", "From 4.75 eV to 5.57 eV, ε₁ is negative for one polarisation and positive for another, and that is the widest of several such stretches. But to count as hyperbolic it has to be larger in size than ε₂ in both, and no such range is 0.05 eV wide. Within that stretch it comes nearest at 5.24 eV, where ε is −4.3 + 6.9i along a, 1.2 + 6.6i along b and −4.5 + 6.4i along c."]}, "run_times": {"this_property": ["r²SCAN single point with independent-particle optics (12 atoms, 192 k-points, 48-point k-mesh for the optics, 226 bands, k·p interpolation between the k-points): 2.8 min on 4 vCPUs (AMD EPYC)."]}}